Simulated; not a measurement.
{"formula": "CuScS2", "space_group": "P3m1", "property": "Pockels effect", "method": {"name": "r²SCAN perturbation theory for χ⁽²⁾, the Raman tensors, the Born charges and the vibrations at Γ, in a clamped cell at 0 K and at low optical frequency", "program": "The DFT code, with our own scripts for combining those by Veithen, Gonze and Ghosez's formula", "known_error": "In our tests on three crystals whose gaps in r²SCAN are under 1.5 eV, CdSe's r was 0.9 times the measured one, GaAs's 1.4 times, and CuCl's had the wrong sign."}, "notes": ["r is in Voigt's notation, with x along a and z along c. Symmetry gives the entries that aren't listed, and all change sign in the inverted crystal.", "Each largest value is over all polarisations of the light and directions of the field. The field's sense, which isn't given, is the one that makes r positive, and its parts' signs follow that.", "A field E changes the refractive index n by −n³rE/2.", "Copper's filled 3d levels lie too high in r²SCAN, which often makes the gap far too narrow, so the electrons' response may be several times too large.", "The remaining notes are on the crystal's structure and ground state.", "r²SCAN puts Cu's and Ag's filled d levels too high, so such a compound's gap is typically 0.6 to 1.1 eV too narrow, and can close."], "structure": {"cell": {"a": 3.735, "c": 5.997}, "sites": [["Cu", "1a", 0, 0, 0], ["Sc", "1b", "1/3", "2/3", 0.3989], ["S", "1a", 0, 0, 0.6232], ["S", "1c", "2/3", "1/3", 0.1401]], "relaxed_in": "r²SCAN", "starting_structure": "a measured one from the Crystallography Open Database"}, "values": {"largest_r_pm_per_V": 5.11, "largest_n3r_pm_per_V": 146, "largest_n3r_over_the_permittivity_along_the_field_pm_per_V": 12.2, "of_the_largest_r": {"light_polarised": "along c", "field": "along c", "electrons_part_pm_per_V": 4.57, "ions_part_pm_per_V": 0.54, "clamped_permittivity_along_the_field": 12.0, "vibrations_that_give_most": [{"frequency_cm-1": 293, "part_pm_per_V": 1.8, "kinetic_energy": "59% on S and 40% on Sc"}, {"frequency_cm-1": 371, "part_pm_per_V": -0.97, "kinetic_energy": "79% on S and 19% on Sc"}]}, "r_pm_per_V": {"r33": -5.11, "r51": 0.75, "r22": -0.19, "r13": 0.13}, "electrons_parts_pm_per_V": {"r33": -4.57, "r51": 1.07, "r22": -0.77, "r13": 1.07}, "ions_parts_pm_per_V": {"r33": -0.54, "r51": -0.32, "r22": 0.58, "r13": -0.94}, "refractive_indices_for_light_polarised": {"across c": 3.055, "along c": 3.056}}, "ground_state": {"method": "r²SCAN", "program": "dft", "energy_above_hull_meV_per_atom": 0, "magnetic_order": "none"}, "notes_on_the_results": {"notes": ["The electrons' response keeps r²SCAN's own gap, which is about 1.1 eV on its k-mesh, though a mesh can miss the band edges. The cell is clamped, as above its acoustic resonances, so the part that a piezoelectric strain adds is left out.", "The product n³r is largest for about the same light and field as r.", "The ratio of n³r to the clamped permittivity along the field is largest for about the same light and field as r."]}, "run_times": {"this_property": ["r²SCAN DFPT Raman tensors and χ⁽²⁾ with their ground state (4 atoms, 144 k-points, 1,352-point k-mesh for the density and further k-points of its own for the field's response): 50 s on 16 vCPUs (AMD EPYC).", "r²SCAN DFPT Γ-point phonons, permittivity and Born charges with their ground state (4 atoms, 243 k-points, 243-point k-mesh for the density and further k-points of its own for the field's response): 38 s on 4 vCPUs (AMD EPYC).", "Together these used 16 vCPU-minutes."]}}